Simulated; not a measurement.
{"material": "amorphous Si₈₈Ti₇Al₅ oxide", "nominal_atomic_percent": {"Al": 1.68, "O": 66.39, "Si": 29.58, "Ti": 2.35}, "how_its_cells_were_made": "The learned potential PET-MAD-S 1.6 cooled 6 melts of about 101 atoms (starting temperature 4400 to 4500 K) at 97 to 99 K/ps, with its pressure corrected to DFT's, to 45% of their starting temperature, and then to 300 K in a few ps. VASP, in r²SCAN+rVV10 without spin, then relaxed each glass's atoms and volume at 0 K. Springs kept the hot anions from pairing. So fast a quench leaves more disorder than a real glass has, and the composition may really crystallise or unmix.", "cell": "Number 6 of 6. One cell's values scatter about the glass's.", "atoms_in_the_cell": {"Al": 2, "O": 67, "Si": 30, "Ti": 2}, "structure": {"method": "A learned potential's quench, last relaxed in r²SCAN+rVV10 by our DFT code.", "cubic_cell_side_angstrom": 11.304, "positions_angstrom": {"Al": [[5.14, 3.97, 5.7], [0.64, 10.94, 3.87]], "O": [[3.17, 8.31, 1.72], [4.67, 8.09, 6.39], [3.25, 1.3, 6.34], [8.29, 6.77, 1.02], [7.43, 10.09, 3.83], [2.96, 7.63, 4.33], [8.86, 0.79, 1.39], [5.81, 11.01, 10.22], [6.63, 6.72, 7.59], [1.57, 7.92, 8.84], [6.14, 3.12, 9.03], [4.36, 6.91, 10.82], [5.86, 8.94, 8.57], [1.53, 3.12, 5.38], [2.82, 5.6, 9.04], [11.17, 4.88, 10.83], [3.59, 10.1, 9.18], [7.99, 6.28, 5.49], [9.02, 5.24, 7.68], [5.72, 0.01, 1.67], [5.42, 3.81, 3.98], [7.03, 5.68, 3.1], [2.58, 6.57, 6.66], [2.09, 10.02, 3.52], [10.41, 1.95, 5.55], [5.28, 11.27, 7.55], [1.59, 2.95, 10.54], [10.94, 3.86, 3.9], [8.25, 8.33, 10.26], [1.69, 9.58, 10.87], [1.65, 2.66, 7.91], [10.25, 0.62, 7.78], [5.18, 0.26, 4.84], [10.55, 10.41, 2.94], [8.61, 0.68, 10.02], [9.43, 6.67, 3.38], [10.65, 11.06, 0.28], [0.25, 5.73, 1.98], [3.55, 0.07, 0.17], [0.37, 5.81, 8.04], [2.27, 5.63, 0.32], [4.67, 6.05, 2.32], [0.79, 1.36, 3.59], [3.77, 2.15, 9.31], [9.2, 4.5, 2.02], [0.32, 7.41, 11.18], [5.41, 2.02, 0.04], [9.57, 7.66, 8.02], [5.67, 2.23, 6.43], [4.85, 5.88, 5.05], [3.69, 3.89, 6.6], [10.53, 6.5, 5.86], [1.71, 0.55, 9.57], [6.81, 4.21, 6.77], [0.18, 10.83, 5.58], [9.28, 8.62, 5.05], [8.75, 9.39, 1.31], [8.5, 10.11, 8.34], [10.28, 2.35, 10.69], [7.04, 9.09, 6.22], [0.19, 3.19, 1.48], [4.43, 4.34, 10.67], [10.7, 9.28, 9.59], [4.72, 9.23, 3.43], [6.3, 8.4, 0.91], [8.83, 11.11, 5.78], [7.83, 1.57, 7.73]], "Si": [[3.12, 8.86, 3.26], [0.74, 8.55, 10.1], [9.61, 0.99, 11.24], [3.72, 7.04, 5.61], [5.5, 5.34, 3.5], [6.09, 8.21, 7.16], [10.32, 0.44, 6.14], [6.73, 2.7, 7.61], [4.78, 0.82, 6.28], [10.79, 4.33, 2.39], [2.62, 10.74, 10.31], [9.33, 7.04, 4.92], [7.65, 5.65, 6.93], [5.14, 10.34, 8.89], [9.73, 10.66, 1.63], [8.16, 9.76, 5.24], [10.26, 6.3, 7.45], [1.85, 6.5, 8.11], [2.53, 2.77, 6.55], [0.27, 2.51, 4.55], [4.93, 2.93, 10.11], [0.69, 5.97, 0.44], [8.8, 0.41, 8.45], [2.14, 2.07, 9.32], [9.23, 8.85, 9.08], [0.16, 3.32, 11.18], [3.45, 5.6, 10.52], [7.89, 8.27, 0.54], [8.44, 5.89, 2.35], [5.15, 0.43, 0.23]], "Ti": [[5.79, 10.66, 3.37], [4.71, 7.51, 1.18]]}}, "density": {"method": "The volume that VASP's r²SCAN+rVV10 gave after the learned potential's quench.", "known_error": "It was 4% from the measured density (root mean square) in 45 oxide glasses and dense films.", "g_per_cm3": 2.37}, "thermal_conductivity": {"method": "Calculated by the harmonic theory of Allen and Feldman, in r²SCAN+rVV10 without spin, by our plane-wave PAW DFT code. That relaxed the cell's atoms again at its volume, to 0.003 eV/Å, and found its force constants by perturbation theory, at 500 eV and Γ. They were interpolated to 4×4×4 wavevectors, with the long-ranged forces of the Born charges. A mode's diffusivity sums its couplings to the others by the heat flux, and we gave that sum's delta function a Gaussian's standard deviation of 1.5 meV, which is four spacings of the lower half of the modes. The modes have Bose–Einstein statistics, and the structure is frozen at every temperature. Anharmonicity, the long free paths of sound waves, any electrons' heat and a film's interfaces are left out.", "known_error": "It usually reads low, and it failed its check on films. For about 55 bulk oxide glasses at room temperature, it gave a median 0.8 of the measured value, and 0.65 to 1.1 for eight in ten. About a quarter of those were measured as diffusivities, which we multiplied by our own heat capacities. For 19 oxide and nitride films the median was 0.8 too, but that range was 0.5 to 1.6, and it predicted the changes between one laboratory's films no better than assuming none. In–Zn and In–Ga–Zn oxides read 0.45 to 0.75, and no oxide of Hf or Zr could be checked. Other temperatures are nearly unchecked, and the cold values can be much lower still, as Si₃N₄'s was at 100 K.", "at_300_k_w_per_m_k": 0.885, "along_x_y_and_z_at_300_k_w_per_m_k": [0.842, 0.888, 0.925], "by_temperature_w_per_m_k": {"100 K": 0.443, "150 K": 0.615, "200 K": 0.734, "250 K": 0.82, "300 K": 0.885, "400 K": 0.976, "500 K": 1.03, "600 K": 1.07}}, "dielectric_response": {"method": "Perturbation theory in r²SCAN+rVV10 by our DFT code, on a shifted 2×2×2 mesh, with the ions' part from the harmonic modes at Γ. One soft mode can dominate that part in a cell.", "known_error": "These weren't themselves checked against measurements. In 356 oxide cells both constants were a median 2% above those of a method in VASP, whose static constant erred by about 25% against measured oxides. That one was 1.6 to 1.8 times too high for five of nine films with much La or Zr, and only 0.4 to 0.6 of the four highest measured constants, those of Nb₂O₅, SrTa₂O₆, LaLuO₃ and a bismuth borate.", "electronic_dielectric_constant": 2.31, "static_dielectric_constant": 4.32, "mean_born_charges_e": {"Al": 2.73, "O": -1.64, "Si": 3.24, "Ti": 3.66}}, "run_times": ["r²SCAN+rVV10 relaxation, perturbation theory with a field and Allen–Feldman sums in our DFT code (101 atoms): 521 s on 16 vCPUs (AMD EPYC)."]}